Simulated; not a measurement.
{"formula": "Sc0.5Y0.5Ge", "space_group": "Cmcm", "property": "random alloy", "of": {"alloy": "Sc1-xYxGe", "x": 0.5}, "method": {"name": "r²SCAN on a special quasirandom cell of 60 atoms, at 0 K and without the entropy of mixing", "program": "The DFT code, and icet 4.0 for the arrangement", "known_error": "We have no test on such alloys, and in our tests on eight alloys of two metals, the mixing energy missed the measured or fitted one by 17 meV per atom on average, and by 48 in Cu–Au."}, "notes": ["Neither end member was found to have moments, and the cell was calculated without spin.", "The formation energy is relative to hcp Y (ferromagnetic in r²SCAN, unlike the real metal; the moments lower that metal by about 40 meV per Y atom), hcp Sc (ferromagnetic in r²SCAN, unlike the real metal; the moments lower that metal by about 40 meV per Sc atom) and diamond Ge."], "values": {"mixing_energy_meV_per_atom": 24.6, "interaction_parameter_eV_per_shared_site": 0.197, "formation_energy_eV_per_atom": -0.911, "density_g_per_cm3": 5.53, "volume_Å3_per_atom": 20.95, "volume_above_vegards_law_percent": 0.5}, "structure": {"cell": {"a": 4.154, "b": 10.432, "c": 3.868}, "sites": [[{"Sc": 0.5, "Y": 0.5}, "4c", 0, 0.1373, 0.25], ["Ge", "4c", 0, 0.4126, 0.25]], "relaxed_in": "r²SCAN", "starting_structure": "one between the relaxed ScGe and YGe, both begun in the structure of ScGe, which is a calculated one from the Materials Project"}, "ground_state": {"method": "r²SCAN", "program": "dft", "energy_above_hull_meV_per_atom": 27}, "notes_on_the_results": {"notes": ["The mixing energy takes the end members on the cell's own k-points, and would be 24.9 meV per atom with them on their usual meshes. In our tests on small cells of metals, the k-points left errors of up to 4 meV per atom in the mixing energy.", "The structure is the supercell's average, in ScGe's symmetry, and the atoms lie up to 0.13 Å from its sites. A learned potential took the relaxation's first steps, and DFT finished it.", "Another structure of this formula, one from Alexandria in space group Amm2, lies 6 meV per atom above the crystal."]}, "run_times": {"this_property": ["r²SCAN single point, 16 runs: from 4 s (4 atoms, 400 k-points, light settings) to 31 s (4 atoms, 1,200 k-points) on 4 vCPUs, summing to 3.0 min.", "r²SCAN single point, 3 runs: from 7 s (8 atoms, 256 k-points, spin-polarised, light settings) to 3.5 min (60 atoms, 80 k-points) on 16 vCPUs (AMD EPYC), summing to 3.9 min.", "r²SCAN relaxation, 2 runs (4 atoms, 5 steps): 6 s (480 k-points) and 15 s (400 k-points) on 4 vCPUs (AMD EPYC).", "r²SCAN relaxation, 3 runs (5 steps): from 9 s (4 atoms, 2,880 k-points) to 3.2 min (60 atoms, 36 k-points) on 16 vCPUs (AMD EPYC), summing to 3.6 min.", "r²SCAN single point with band energies, 2 runs (4 atoms): 14 s (480 k-points, bands at 401 k-points) and 25 s (576 k-points, bands at 462 k-points) on 4 vCPUs.", "The learned potential PET-MAD, first guess at the structure, which DFT may not use (4 atoms): 10 s on 4 vCPUs (AMD EPYC).", "The learned potential PET-MAD, relaxations of the shaken end members, with the choice of their supercell (60 atoms): 24 s on 4 vCPUs (Intel Xeon).", "icet and the learned potential PET-MAD, search for a special quasirandom structure, and its relaxation to start DFT from (60 atoms): 28 s on 4 vCPUs (Intel Xeon).", "Together these used 2.3 vCPU-hours.", "Its runs, timed or not, include those on its pure end members."]}}